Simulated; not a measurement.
{"formula": "SrPbBr2F2", "space_group": "P4mm", "property": "band gap", "method": {"name": "HSE06, without phonons or spin–orbit coupling, but for the values that name the coupling", "program": "dft", "known_error": "In our tests on ten halides of Tl or Pb, HSE06 without spin–orbit coupling missed the measured gap by 0.3 eV on average, either way."}, "notes": ["The change that spin–orbit coupling makes to the gap is from HSE06 made self-consistent with it.", "In our tests on five halides of Tl or Pb, HSE06's gap with the coupling was 0.4 to 1.0 eV narrower than the measured one."], "structure": {"cell": {"a": 4.204, "c": 7.543}, "sites": [["Sr", "1a", 0, 0, 0], ["Pb", "1b", 0.5, 0.5, 0.373], ["Br", "1a", 0, 0, 0.5296], ["Br", "1b", 0.5, 0.5, 0.8322], ["F", "2c", 0.5, 0, 0.1784]], "relaxed_in": "r²SCAN", "starting_structure": "a calculated one from the Open Quantum Materials Database"}, "values": {"band_gap_eV": 4.32, "gap_type": "indirect", "valence_top_at": "X", "conduction_bottom_at": "Z", "least_direct_gap_eV": 4.38, "least_direct_gap_at": "Z", "band_gap_with_spin_orbit_eV": 3.82, "least_direct_gap_with_spin_orbit_eV": 3.91}, "ground_state": {"method": "r²SCAN", "program": "dft", "energy_above_hull_meV_per_atom": 30, "band_gap_eV": 3.76, "band_gap_with_spin_orbit_eV": 3.25, "magnetic_order": "none"}, "run_times": {"this_property": ["HSE06 single point with band energies, 2 runs (6 atoms): 9 s (32 k-points, bands at 2 k-points) and 16 s (75 k-points, bands at 6 k-points) on 16 vCPUs (Intel Xeon).", "HSE06+SOC single point with band energies (6 atoms, 32 k-points, bands at 2 k-points): 49 s on 16 vCPUs (Intel Xeon).", "Together these used 20 vCPU-minutes."]}}